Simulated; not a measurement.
{"formula": "Ba4Gd2Cd3S10", "space_group": "Cmc2_1", "property": "relaxed structure and formation energy", "method": {"name": "r²SCAN+rVV10", "program": "dft"}, "notes": ["A learned potential took the relaxation's first steps, and DFT finished it. No distortion of lower symmetry was looked for, except any that an order of spins or orbitals brings, so the crystal may be unstable against one.", "The hull is built from a list of measured and predicted phases of these elements, in the same method. Most of those were relaxed by a learned potential and then loosely by DFT, which in a few left the potential's cell as it was.", "A label such as Ba1 counts that element's sites, in the structure's order.", "Our list of phases has no other structure of this formula, so none was compared.", "Its gap is called direct or indirect in the zone of the magnetic cell, which is twice as large as the crystal's primitive cell and folds its bands.", "The gap in r²SCAN+rVV10 is typically 20 to 30% too narrow, by our tests.", "r²SCAN+rVV10 can choose the wrong magnetic order, or give one to a crystal that really has none."], "caution": "Some of these results are doubtful; see the notes after them.", "structure": {"cell": {"a": 4.17, "b": 17.93, "c": 26.639}, "sites": [["Ba", "4a", 0, 0.0757, 0], ["Ba", "4a", 0, 0.0971, 0.1822], ["Ba", "4a", 0, 0.3369, 0.9538], ["Ba", "4a", 0, 0.3397, 0.2349], ["Gd", "4a", 0, 0.004, 0.3432], ["Gd", "4a", 0, 0.4196, 0.0974], ["Cd", "4a", 0, 0.2813, 0.5748], ["Cd", "4a", 0, 0.3369, 0.8052], ["Cd", "4a", 0, 0.3435, 0.3874], ["S", "4a", 0, 0.076, 0.6653], ["S", "4a", 0, 0.0917, 0.5272], ["S", "4a", 0, 0.1523, 0.8332], ["S", "4a", 0, 0.1578, 0.3617], ["S", "4a", 0, 0.2662, 0.1116], ["S", "4a", 0, 0.2865, 0.7207], ["S", "4a", 0, 0.2926, 0.4752], ["S", "4a", 0, 0.4265, 0.5902], ["S", "4a", 0, 0.4819, 0.7758], ["S", "4a", 0, 0.4888, 0.4145]], "relaxed_in": "r²SCAN+rVV10", "before_relaxation": {"source": "a calculated one from the Materials Project", "space_group": "Cmc2_1", "cell": {"a": 4.207, "b": 18.2, "c": 27.03}, "sites": [["Ba", "4a", 0, 0.0759, 0], ["Ba", "4a", 0, 0.0968, 0.182], ["Ba", "4a", 0, 0.3379, 0.9541], ["Ba", "4a", 0, 0.3396, 0.2343], ["Gd", "4a", 0, 0.0037, 0.3435], ["Gd", "4a", 0, 0.4206, 0.0971], ["Cd", "4a", 0, 0.2812, 0.5749], ["Cd", "4a", 0, 0.3385, 0.805], ["Cd", "4a", 0, 0.3444, 0.3874], ["S", "4a", 0, 0.0758, 0.6645], ["S", "4a", 0, 0.0905, 0.5279], ["S", "4a", 0, 0.151, 0.8331], ["S", "4a", 0, 0.1558, 0.3617], ["S", "4a", 0, 0.268, 0.1111], ["S", "4a", 0, 0.2872, 0.7211], ["S", "4a", 0, 0.292, 0.4748], ["S", "4a", 0, 0.4262, 0.5903], ["S", "4a", 0, 0.4827, 0.7768], ["S", "4a", 0, 0.4883, 0.4143]]}}, "values": {"formation_energy_eV_per_atom": -1.94, "energy_above_hull_meV_per_atom": 7, "cohesive_energy_eV_per_atom": 4.69, "band_gap_eV": 2.16, "gap_is_direct": false, "least_direct_gap_eV": 2.28, "density_g_per_cm3": 5.07, "volume_Å3_per_atom": 26.21, "magnetic_order": "antiferromagnetic", "kind_of_order_is_decided_in_this_method": false, "net_moment_μB_per_formula_unit": 0.0, "dimensions_of_bonding": 3, "is_polar": true, "nearest_neighbours_Å": {"Cd–S": 2.43, "Gd–S": 2.76, "Ba–S": 3.09}, "neighbours": {"Ba1 and Ba3": "7 S at 3.09 to 3.30 Å", "Ba2": "8 S at 3.12 to 3.57 Å", "Ba4": "8 S at 3.10 to 3.54 Å", "Gd1 and Gd2": "6 S at 2.76 to 2.83 Å [GdS₆ octahedron, angles 83 to 98°]", "Cd1, Cd2 and Cd3": "4 S at 2.43 to 2.72 Å [CdS₄, with angles of 95 to 124°]", "S1 and S2": "2 Gd at 2.76 to 2.81 Å (96 to 98° apart) and 3 Ba at 3.09 to 3.17 Å", "S3, S4 and S5": "2 Cd at 2.46 to 2.57 Å, 1 Gd at 2.78 to 2.82 Å and 2 Ba at 3.22 to 3.57 Å", "S6": "1 Cd at 2.43 Å and 4 Ba (2 at 3.10 and 2 at 3.12 Å)", "S7": "2 Cd at 2.51 and 2.66 Å (163° apart) and 4 Ba (2 at 3.17 and 2 at 3.22 Å)", "S8": "1 Cd at 2.63 Å, 1 Gd at 2.77 Å and 4 Ba (2 at 3.18 and 2 at 3.24 Å)", "S9 and S10": "1 Cd at 2.70 to 2.72 Å, 2 Gd at 2.76 to 2.83 Å and 3 Ba at 3.30 to 3.55 Å"}, "shortest_distances_of_other_pairs_Å": {"Gd–Cd": 3.68, "Ba–Cd": 3.86, "Ba–Gd": 3.93}, "lowest_mixture_of_other_formulas": [{"formula": "Ba2CdS3", "space_group": "Pnma", "share_of_atoms": 0.474, "formation_energy_eV_per_atom": -1.934, "structure_is_from": "the Materials Project"}, {"formula": "BaGd2S4", "space_group": "Pnma", "share_of_atoms": 0.368, "formation_energy_eV_per_atom": -2.462, "structure_is_from": "the Materials Project"}, {"formula": "CdS", "space_group": "P6_3mc", "share_of_atoms": 0.158, "formation_energy_eV_per_atom": -0.786, "structure_is_from": "the Materials Project"}], "energy_above_that_mixture_meV_per_atom": 7}, "notes_on_the_results": {"notes": ["Through its 7 to 8 S, each Ba shares faces with 2 to 3 Ba and 0 to 1 Gd, edges with 2 to 4 Ba, 2 to 3 Gd and 1 to 4 Cd, and corners with 2 to 4 Ba, 2 to 3 Gd and 0 to 7 Cd. Through its 6 S, Gd1 shares edges with 6 Ba, 2 Gd and 4 Cd, and corners with 4 Ba. Through its 6 S, Gd2 shares a face with 1 Ba, edges with 5 Ba and 2 Gd, and corners with 5 Ba and 3 Cd. Through its 4 S, Cd1 shares edges with 4 Ba, and corners with 4 Ba, 3 Gd and 3 Cd (Cd–S–Cd 116 to 163°). Through its 4 S, Cd2 shares edges with 3 Ba and 2 Gd, and corners with 5 Ba and 2 Cd (Cd–S–Cd 108°). Through its 4 S, Cd3 shares edges with 3 Ba and 2 Gd, and corners with 5 Ba and 3 Cd (Cd–S–Cd 111 to 163°).", "The formation energy is relative to bcc Ba, ferromagnetic hcp Gd, hcp Cd and orthorhombic S₈.", "The relaxed crystal is itself among the listed phases, one from the Materials Project, and the Materials Project or the COD lists a sample in its space group.", "The magnetic order is undecided, since the lowest states are too close to rank with confidence."], "on_the_method": {"known_error": "On compounds with a large volume per atom in our tests, it missed measured formation enthalpies by 0.06 eV per atom and volumes by 1.7% on average. Its competing phases and elements may have used any of our builds. Put on one zero, their energies agreed within 0.13 meV per atom in nine of ten, but about one magnetic run in fifty ended in another state."}}, "run_times": {"relaxation_and_ground_state": ["The learned potential PET-OMat, first guess at the structure, which DFT may not use (38 atoms): 7 s on 4 vCPUs (Intel Xeon).", "r²SCAN+rVV10 single point, 14 runs (spin-polarised): from 28 s (38 atoms, 20 k-points, light settings) to 3.1 min (76 atoms, 24 k-points) on 16 vCPUs (AMD EPYC), summing to 12 min.", "r²SCAN+rVV10 relaxation (38 atoms, 20 k-points, spin-polarised, 6 steps): 89 s on 16 vCPUs (AMD EPYC).", "r²SCAN+rVV10 single point with band energies, 2 runs (76 atoms, 24 k-points, spin-polarised): 6.3 min (bands at 46 k-points) and 6.5 min (bands at 27 k-points) on 16 vCPUs (AMD EPYC).", "Together these used 7.1 vCPU-hours."]}}